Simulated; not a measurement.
{"formula": "NiSn3F9", "space_group": "Cc", "property": "electric field gradients and quadrupole couplings", "method": {"name": "r²SCAN+U (U = 2.4 eV on Ni)", "program": "our DFT code", "known_error": "In our tests on 74 crystals, none a known magnet or with a U, 83 quadrupole couplings lay typically 10% from the measured ones, but small ones can be far off, and in four salts with nearly degenerate d orbitals Fe's Mössbauer splittings were mostly 1.6 to 3 times too large."}, "notes": ["The gradients are for atoms at rest. Vzz is the tensor's principal value of largest size. A coupling is the size of eQVzz/h, for the isotope's tabulated quadrupole moment Q (Stone, IAEA, INDC(NDS)-0833, 2021). A site's number counts its element's sites in the structure's order.", "Spin–orbit coupling is left out, which can move the gradients at and beside Sn. In our tests it moved some heavy elements' by next to nothing, and Bi's in Bi₂Se₃ by over half.", "The gradient at Ni is less sure than the known error says. In our repeats of gradients over 0.3 × 10²¹ V/m² that passed our other checks, our DFT code's and VASP's sizes differed by over a quarter at 17 of 48 sites of Ni and 12 of 44 of Ir, against 4% of all others.", "The gradients are those of the magnetic state, whose order, uneven filling of the orbitals or slight distortion can give a site a gradient or an asymmetry that the structure's symmetry forbids. Where it makes a site's atoms differ, the largest is given. An NQR line leaves out the hyperfine field of that order, which would split it.", "The remaining notes are on the crystal's structure and ground state.", "In our tests on five chlorides and bromides, the gap in r²SCAN with a U was up to 1.5 eV too narrow. We have tested no fluoride, whose gap may be several eV too narrow.", "r²SCAN+U can choose the wrong magnetic order, or give one to a crystal that really has none."], "caution": "Some of these results are doubtful; see the notes after them.", "structure": {"cell": {"a": 13.86, "b": 7.162, "c": 9.412, "beta": 114.5}, "sites": [["Ni", "4a", 0, 0.1902, 0], ["Sn", "4a", 0.0647, 0.4869, 0.2906], ["Sn", "4a", 0.2397, 0.0108, 0.3654], ["Sn", "4a", 0.3309, 0.4334, 0.7065], ["F", "4a", 0.0346, 0.2247, 0.8156], ["F", "4a", 0.0475, 0.4631, 0.0562], ["F", "4a", 0.1475, 0.1116, 0.1422], ["F", "4a", 0.1646, 0.289, 0.4285], ["F", "4a", 0.2057, 0.4023, 0.8123], ["F", "4a", 0.3178, 0.1433, 0.7377], ["F", "4a", 0.3515, 0.2169, 0.3724], ["F", "4a", 0.4395, 0.4375, 0.9404], ["F", "4a", 0.4754, 0.2879, 0.6931]], "relaxed_in": "r²SCAN+U (U = 2.4 eV on Ni)", "starting_structure": "a calculated one from the Alexandria database"}, "values": {"sites": {"Ni": {"Vzz_1e21_V_per_m2": 0.59, "asymmetry": 0.51, "Vzz_axis": "at 18° to its shortest bond (to F)", "isotope": "61Ni", "quadrupole_coupling_size_MHz": 2.33, "highest_NQR_line_MHz": 1.21}, "Sn1": {"Vzz_1e21_V_per_m2": 10.8, "asymmetry": 0.55}, "Sn2": {"Vzz_1e21_V_per_m2": -19.5, "asymmetry": 0.09}, "Sn3": {"Vzz_1e21_V_per_m2": -21.9, "asymmetry": 0.35}, "F1": {"Vzz_1e21_V_per_m2": 8.45, "asymmetry": 0.85}, "F2": {"Vzz_1e21_V_per_m2": 10.3, "asymmetry": 0.66}, "F3": {"Vzz_1e21_V_per_m2": 11.1, "asymmetry": 0.14}, "F4": {"Vzz_1e21_V_per_m2": 11.5, "asymmetry": 0.41}, "F5": {"Vzz_1e21_V_per_m2": 11.3, "asymmetry": 0.26}, "F6": {"Vzz_1e21_V_per_m2": 8.65, "asymmetry": 0.32}, "F7": {"Vzz_1e21_V_per_m2": 9.81, "asymmetry": 0.36}, "F8": {"Vzz_1e21_V_per_m2": 7.59, "asymmetry": 0.92}, "F9": {"Vzz_1e21_V_per_m2": -8.08, "asymmetry": 0.43}}}, "ground_state": {"method": "r²SCAN+U", "program": "our DFT code", "energy_above_hull_meV_per_atom": 127, "magnetic_order": "antiferromagnetic"}, "notes_on_the_results": {"notes": ["By Löwdin's projections, Ni's d orbitals hold 8.19 electrons, and dxy + dx²−y² − (dxz + dyz)/2 − dz² is 0.00, with z along the axis of Vzz. These counts move charge from anions to cations, so they compare only between sites with like neighbours, and to about 0.03 electron. A positive imbalance makes Vzz more positive, but uneven p orbitals, which aren't counted, often outweigh it.", "Where the asymmetry is near 1, Vzz's sign and axis say little.", "The remaining notes are on the crystal's structure and ground state.", "A non-collinear magnetic order, of which none was calculated, is likely to be lower."]}, "run_times": {"this_property": ["Our DFT code, r²SCAN+U single point with electric field gradients (26 atoms, 100 k-points, spin-polarised): 2.1 min on 16 vCPUs (AMD EPYC).", "Our DFT code, r²SCAN+U single point (26 atoms, 100 k-points, spin-polarised): 2.9 min on 16 vCPUs (AMD EPYC).", "Together these used 80 vCPU-minutes."]}}